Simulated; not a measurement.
{"formula": "P2S7", "space_group": "P2_1/c", "property": "point defect", "of": {"defect": "F on S's site", "site": ["S", "4e", 0.4476, 0.0969, 0.6187]}, "method": {"name": "DD-RSH-CAM supercell at one k-point, with the atoms held where r²SCAN+rVV10 left them after a search in PBEsol, and corrected for its size", "program": "VASP 6.6.1, with our DFT code for the band gap and the permittivities, and pydefect 0.10.1 for the correction", "known_error": "Seventeen donors' levels were 0.19 eV from measured ones on average, but the six deeper than 0.1 eV were 0.4 off and the worst 1.7."}, "notes": ["Only the nearest neighbours are listed, so longer bonds may be left out.", "The remaining notes are on the crystal's structure and ground state.", "The gap in r²SCAN+rVV10 is typically 20 to 30% too narrow, by our tests."], "caution": "Some of these results are doubtful; see the notes after them.", "values": {"host_band_gap_eV": 3.7, "stable_charges": [1, -1], "transition_levels": [{"charges": "+1/-1", "above_valence_band_eV": 2.24, "below_conduction_band_eV": 1.46}]}, "structure": {"cell": {"a": 6.506, "b": 10.755, "c": 12.64, "beta": 93.64}, "sites": [["P", "4e", 0.02, 0.1824, 0.1005], ["P", "4e", 0.3432, 0.7059, 0.8197], ["S", "4e", 0.0325, 0.6461, 0.8224], ["S", "4e", 0.0766, 0.2204, 0.9414], ["S", "4e", 0.1533, 0.6571, 0.1058], ["S", "4e", 0.2336, 0.0708, 0.1548], ["S", "4e", 0.2875, 0.6205, 0.3942], ["S", "4e", 0.404, 0.7404, 0.6605], ["S", "4e", 0.4476, 0.0969, 0.6187]], "relaxed_in": "r²SCAN+rVV10", "starting_structure": "a calculated one from the Materials Project"}, "ground_state": {"method": "r²SCAN+rVV10", "program": "our DFT code", "energy_above_hull_meV_per_atom": 0, "magnetic_order": "none"}, "notes_on_the_results": {"notes": ["Charges from +1 to −1 were calculated, in a supercell of 72 atoms whose images lie 12.6 Å apart. There, at one mean-value k-point, away from Γ, VASP relaxed 13 defect structures with PBEsol, and then, with r²SCAN+rVV10, the best at each charge that the defect held. A relaxation stops, often at its first step in the second functional, once it is predicted to gain under 4 meV more in the first or 8 meV in the second, and that gain is counted. One that runs out of steps may have up to 50 meV left. The size correction (after Kumagai and Oba) uses a static permittivity of 4.6 to 6.9 by axis. Of three sites it is on the one that is lowest at a charge of +1, by 1.00 and 1.09 eV in PBEsol. Its other charges were started only there, and on another site its levels may differ. Of the seven sites that S has, only three were calculated.", "VASP then ran DD-RSH-CAM on three of the defect's structures and on the perfect cell, with the atoms held. Those are the states that were stable in r²SCAN or might become so, and the hybrid hasn't tested any other charge. The valence-band top is the perfect cell's highest level, moved by r²SCAN's step from its k-point to the true top, and the gap of 3.7 eV is DD-RSH-CAM's by our DFT code. DD-RSH-CAM's share of exact exchange falls from 100% at short range to 20% at long range, which is the inverse of the crystal's electronic permittivity, and is half way between at 0.4 Å.", "As the Fermi level rises through the gap, the defect's charge goes from +1 to −1. (+1/−1) lies 2.24 eV above the valence-band top and 1.46 eV below the conduction-band bottom. It takes more than one electron at once (negative U), and there the charge 0 lies 0.17 eV higher.", "Counting from the valence-band top, the study from r²SCAN+rVV10's energies, in HSE06's gap of 3.0 eV, has (+1/−1) at 1.64 eV. That puts (+1/−1) 1.32 eV below HSE06's conduction-band bottom.", "At a charge of +1, it has 1 P at 1.57 Å, where S had 1 P at 1.92 Å, and lies 0.7 Å off the site. At a charge of −1, it has 1 P at 1.67 Å, where S had 1 P at 1.92 Å, and lies 1.1 Å off the site.", "At a charge of +1, DD-RSH-CAM leaves a force of 1.8 eV/Å, net of any in the perfect cell, on an atom, so that state might gain up to some tenths of an eV by relaxing."]}, "run_times": {"this_property": ["Our DFT code, r²SCAN DFPT permittivity and Born charges with their ground state (36 atoms, 24 k-points, further k-points of its own for the field's response): 60 s on 16 vCPUs (AMD EPYC).", "Our DFT code, RPA@r²SCAN dielectric matrix at one q-point with its ground state (36 atoms, 2 k-points, 3,682 empty bands, 100 eV screening cutoff): 8.2 min on 16 vCPUs (AMD EPYC).", "Our DFT code, DD-RSH-CAM single point (36 atoms, 8 k-points): 2.5 min on 32 vCPUs (AMD EPYC).", "Our DFT code, DD-RSH-CAM's screened stand-in single point with band energies (36 atoms, 8 k-points, bands at 2 k-points): 4.7 min on 32 vCPUs (AMD EPYC).", "Our DFT code, r²SCAN single point (36 atoms, 12 k-points): 14 s on 4 vCPUs (AMD EPYC).", "Our DFT code, r²SCAN single point (36 atoms, 54 k-points): 11 s on 16 vCPUs (AMD EPYC).", "Our DFT code, r²SCAN single point with band energies, 3 runs (36 atoms, 12 k-points): from 10 s (bands at 9 k-points) to 25 s (bands at 61 k-points) on 16 vCPUs (AMD EPYC), summing to 51 s.", "Our DFT code, HSE06 single point with band energies (36 atoms, 8 k-points, bands at 2 k-points): 2.9 min on 32 vCPUs (AMD EPYC).", "Our DFT code, r²SCAN single point with band energies (36 atoms, 24 k-points, bands at 4 k-points): 12 s on 16 vCPUs (AMD EPYC).", "Our DFT code, r²SCAN DFPT Γ-point phonons, permittivity and Born charges with their ground state (36 atoms, 24 k-points, further k-points of its own for the field's response): 3.0 min on 16 vCPUs (AMD EPYC).", "pydefect, finite-size charge corrections, 14 runs: 2 to 3 s each on 4 vCPUs (AMD EPYC), summing to 37 s.", "Its runs, timed or not, include those on the perfect crystal, and the semilocal search for the defect's structures."]}}